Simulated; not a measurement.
{"formula": "Ca3AlAs3", "space_group": "Pnma", "property": "phonon spectrum", "method": {"name": "harmonic phonons by finite displacements in r²SCAN", "program": "The DFT code for the forces and phonopy 4.13 for the interpolation, with our own scripts for the force constants and sums", "known_error": "In our tests of r²SCAN on insulators without moments, the highest optical frequency at Γ, without any longitudinal shift, was typically 1.3% from the measured one (91 crystals) and the entropy at 298 K 1.2% (62), with nine in ten within about 6 and 4%, but one soft polar mode was 30% too low."}, "notes": ["The force constants are from frozen waves at 9 distinct wavevectors, on a superlattice that is at least 16 Å across.", "The LO–TO splitting is from Born charges and ε∞ found by perturbation theory with r²SCAN.", "The sums over the modes are given whether or not the crystal survives to each temperature, and leave out anharmonicity and thermal expansion.", "An instability between the calculated wavevectors could be missed, as could a weak one to a uniform strain.", "The Debye temperature is that of a Debye spectrum with the same mean frequency, and can lie far from the usual one, which rests on the sound waves.", "The dispersion's lines are in the reciprocal axes of the conventional cell, and run from Γ up to the wave that doubles the primitive cell. A point with * is interpolated, which is least sure for the lowest branches, and can make a real mode imaginary. At ζ = 0 the longitudinal modes have their shift for that direction.", "Wavevectors q are in the reciprocal axes of the conventional cell."], "caution": "The crystal's structure or ground state is in some doubt; see the notes after the results.", "values": {"has_imaginary_modes": false, "highest_frequency_cm-1": 352, "optical_frequencies_at_gamma_cm-1": [53, 60, 63, 64, 67, 74, 74, 77, 82, 86, 92, 94, 96, 100, 104, 106, 110, 112, 117, 117, 118, 126, 126, 126, 126, 134, 135, 142, 142, 143, 145, 147, 148, 149, 153, 153, 153, 158, 160, 160, 161, 173, 173, 174, 178, 179, 179, 182, 183, 183, 188, 190, 191, 192, 194, 195, 204, 204, 206, 208, 210, 211, 221, 224, 224, 226, 233, 236, 250, 284, 286, 286, 286, 292, 298, 311, 320, 340, 347, 349, 352], "frequencies_at_zone_boundary_cm-1": {"q = (0, 0, 1/2)": [36, 36, 38, 38, 57, 57, 66, 66, 66, 66, 74, 74, 85, 85, 95, 95, 108, 108, 111, 111, 117, 117, 118, 118, 126, 126, 126, 126, 135, 135, 141, 141, 146, 146, 149, 149, 151, 151, 154, 154, 160, 160, 163, 163, 174, 174, 176, 176, 180, 180, 181, 181, 185, 185, 191, 191, 197, 197, 205, 205, 205, 205, 210, 210, 222, 222, 226, 226, 231, 231, 243, 243, 285, 285, 286, 286, 302, 302, 314, 314, 347, 347, 350, 350], "q = (1/2, 0, 0)": [39, 39, 40, 40, 58, 58, 66, 66, 69, 69, 81, 81, 93, 93, 94, 94, 100, 100, 108, 108, 113, 113, 118, 118, 122, 122, 126, 126, 129, 129, 145, 145, 146, 146, 148, 148, 151, 151, 152, 152, 161, 161, 168, 168, 174, 174, 175, 175, 180, 180, 180, 180, 187, 187, 190, 190, 192, 192, 199, 199, 206, 206, 209, 209, 220, 220, 227, 227, 236, 236, 249, 249, 285, 285, 286, 286, 295, 295, 317, 317, 347, 347, 351, 351], "q = (1/2, 0, 1/2)": [46, 46, 50, 50, 52, 52, 52, 52, 70, 70, 87, 87, 91, 91, 94, 94, 100, 100, 105, 105, 118, 118, 121, 121, 124, 124, 125, 125, 125, 125, 141, 141, 147, 147, 152, 152, 152, 152, 159, 159, 159, 159, 160, 160, 176, 176, 179, 179, 180, 180, 182, 182, 184, 184, 187, 187, 195, 195, 196, 196, 207, 207, 208, 208, 223, 223, 224, 224, 242, 242, 243, 243, 285, 285, 286, 286, 301, 301, 312, 312, 348, 348, 350, 350], "q = (0, 1/2, 0)": [80, 80, 91, 91, 95, 95, 95, 95, 97, 97, 105, 105, 107, 107, 114, 114, 114, 114, 120, 120, 124, 124, 127, 127, 136, 136, 139, 139, 139, 139, 148, 148, 150, 150, 151, 151, 152, 152, 153, 153, 162, 162, 170, 170, 176, 176, 177, 177, 184, 184, 185, 185, 188, 188, 192, 192, 200, 200, 202, 202, 205, 205, 210, 210, 211, 211, 214, 214, 220, 220, 230, 230, 286, 286, 295, 295, 310, 310, 315, 315, 323, 323, 333, 333], "q = (0, 1/2, 1/2)": [82, 82, 88, 88, 94, 94, 97, 97, 99, 99, 102, 102, 107, 107, 111, 111, 119, 119, 121, 121, 123, 123, 130, 130, 134, 134, 139, 139, 141, 141, 147, 147, 148, 148, 151, 151, 152, 152, 155, 155, 160, 160, 170, 170, 175, 175, 177, 177, 184, 184, 185, 185, 191, 191, 194, 194, 197, 197, 202, 202, 207, 207, 210, 210, 211, 211, 212, 212, 221, 221, 230, 230, 286, 286, 297, 297, 310, 310, 315, 315, 322, 322, 332, 332], "q = (1/2, 1/2, 0)": [84, 84, 84, 84, 94, 94, 94, 94, 104, 104, 104, 104, 113, 113, 113, 113, 118, 118, 118, 118, 123, 123, 123, 123, 136, 136, 136, 136, 140, 140, 140, 140, 149, 149, 149, 149, 155, 155, 155, 155, 166, 166, 166, 166, 180, 180, 180, 180, 184, 184, 184, 184, 191, 191, 191, 191, 200, 200, 200, 200, 208, 208, 208, 208, 212, 212, 212, 212, 227, 227, 227, 227, 291, 291, 291, 291, 313, 313, 313, 313, 328, 328, 328, 328], "q = (1/2, 1/2, 1/2)": [86, 86, 86, 86, 92, 92, 92, 92, 101, 101, 101, 101, 114, 114, 114, 114, 122, 122, 122, 122, 123, 123, 123, 123, 135, 135, 135, 135, 141, 141, 141, 141, 148, 148, 148, 148, 154, 154, 154, 154, 166, 166, 166, 166, 181, 181, 181, 181, 184, 184, 184, 184, 190, 190, 190, 190, 202, 202, 202, 202, 206, 206, 206, 206, 212, 212, 212, 212, 227, 227, 227, 227, 291, 291, 291, 291, 313, 313, 313, 313, 327, 327, 327, 327]}, "dispersion_cm-1": {"(ζ, 0, 0)": {"ζ = 0": [0, 0, 0, 53, 60, 64, 65, 67, 74, 75, 77, 82, 86, 92, 94, 96, 100, 104, 106, 110, 112, 117, 117, 118, 126, 126, 126, 126, 134, 135, 142, 143, 143, 145, 148, 149, 152, 153, 153, 153, 160, 160, 160, 161, 173, 173, 174, 179, 179, 179, 182, 183, 183, 188, 191, 192, 194, 194, 195, 204, 206, 208, 210, 211, 219, 221, 224, 226, 233, 236, 245, 250, 284, 286, 286, 286, 292, 298, 315, 320, 347, 348, 349, 352], "ζ = 1/4*": [20, 21, 31, 55, 55, 62, 63, 67, 69, 72, 82, 88, 89, 91, 94, 94, 101, 102, 103, 111, 113, 115, 117, 117, 122, 125, 126, 126, 128, 137, 141, 143, 147, 147, 148, 149, 150, 152, 152, 152, 161, 161, 163, 164, 173, 174, 177, 177, 178, 180, 182, 182, 184, 189, 190, 190, 193, 196, 196, 202, 205, 207, 208, 211, 220, 223, 224, 228, 231, 237, 246, 250, 285, 286, 286, 286, 293, 297, 316, 319, 347, 347, 350, 352], "ζ = 1/2": [39, 39, 40, 40, 58, 58, 66, 66, 69, 69, 81, 81, 93, 93, 94, 94, 100, 100, 108, 108, 113, 113, 118, 118, 122, 122, 126, 126, 129, 129, 145, 145, 146, 146, 148, 148, 151, 151, 152, 152, 161, 161, 168, 168, 174, 174, 175, 175, 180, 180, 180, 180, 187, 187, 190, 190, 192, 192, 199, 199, 206, 206, 209, 209, 220, 220, 227, 227, 236, 236, 249, 249, 285, 285, 286, 286, 295, 295, 317, 317, 347, 347, 351, 351]}, "(0, ζ, 0)": {"ζ = 0": [0, 0, 0, 53, 60, 63, 64, 67, 74, 74, 77, 82, 86, 92, 94, 96, 100, 104, 107, 110, 112, 117, 117, 118, 126, 126, 126, 129, 134, 135, 142, 142, 143, 145, 147, 148, 149, 153, 153, 153, 158, 160, 160, 161, 173, 174, 178, 178, 179, 179, 182, 183, 183, 188, 190, 191, 192, 194, 195, 204, 204, 206, 210, 211, 221, 224, 224, 226, 233, 236, 242, 250, 286, 286, 286, 292, 298, 311, 313, 320, 340, 347, 349, 352], "ζ = 1/4*": [61, 62, 71, 74, 76, 77, 79, 82, 88, 90, 92, 93, 94, 100, 101, 104, 110, 120, 120, 121, 124, 127, 127, 128, 132, 134, 135, 135, 136, 141, 141, 143, 147, 148, 148, 149, 152, 153, 153, 154, 158, 166, 171, 171, 175, 175, 176, 178, 178, 179, 182, 186, 186, 187, 190, 191, 191, 191, 197, 202, 204, 206, 208, 211, 212, 214, 218, 220, 221, 225, 236, 241, 286, 292, 296, 305, 306, 306, 310, 317, 320, 329, 330, 331], "ζ = 1/2": [80, 80, 91, 91, 95, 95, 95, 95, 97, 97, 105, 105, 107, 107, 114, 114, 114, 114, 120, 120, 124, 124, 127, 127, 136, 136, 139, 139, 139, 139, 148, 148, 150, 150, 151, 151, 152, 152, 153, 153, 162, 162, 170, 170, 176, 176, 177, 177, 184, 184, 185, 185, 188, 188, 192, 192, 200, 200, 202, 202, 205, 205, 210, 210, 211, 211, 214, 214, 220, 220, 230, 230, 286, 286, 295, 295, 310, 310, 315, 315, 323, 323, 333, 333]}, "(0, 0, ζ)": {"ζ = 0": [0, 0, 0, 53, 60, 63, 64, 67, 74, 74, 77, 82, 86, 92, 94, 99, 100, 106, 106, 110, 112, 117, 117, 118, 126, 126, 126, 126, 134, 135, 142, 142, 143, 147, 148, 149, 150, 153, 153, 153, 158, 160, 161, 167, 173, 174, 176, 178, 179, 179, 182, 183, 183, 189, 190, 191, 194, 195, 204, 204, 206, 208, 210, 211, 221, 224, 224, 225, 228, 233, 236, 251, 284, 286, 286, 286, 292, 310, 311, 320, 340, 349, 349, 352], "ζ = 1/4*": [19, 20, 30, 48, 53, 64, 64, 67, 71, 72, 78, 79, 85, 88, 90, 99, 106, 107, 109, 109, 112, 117, 117, 121, 125, 126, 126, 128, 134, 135, 142, 143, 144, 144, 149, 149, 151, 152, 153, 154, 160, 160, 161, 166, 173, 174, 176, 177, 178, 180, 182, 183, 183, 187, 190, 192, 196, 196, 203, 204, 205, 208, 209, 211, 221, 223, 225, 227, 228, 233, 238, 248, 285, 285, 286, 286, 295, 308, 311, 318, 342, 349, 350, 351], "ζ = 1/2": [36, 36, 38, 38, 57, 57, 66, 66, 66, 66, 74, 74, 85, 85, 95, 95, 108, 108, 111, 111, 117, 117, 118, 118, 126, 126, 126, 126, 135, 135, 141, 141, 146, 146, 149, 149, 151, 151, 154, 154, 160, 160, 163, 163, 174, 174, 176, 176, 180, 180, 181, 181, 185, 185, 191, 191, 197, 197, 205, 205, 205, 205, 210, 210, 222, 222, 226, 226, 231, 231, 243, 243, 285, 285, 286, 286, 302, 302, 314, 314, 347, 347, 350, 350]}}, "density_of_states": {"bin_width_cm-1": 20, "percent_of_modes": [0, 0, 2, 5, 9, 8, 12, 13, 10, 13, 9, 6, 0, 0, 5, 4, 4, 1]}, "mean_frequency_cm-1": 174, "mean_frequency_by_element_cm-1": {"Ca": 169, "Al": 273, "As": 145}, "debye_temperature_of_the_mean_frequency_K": 333, "widest_gap_cm-1": 33, "branch_groups": [{"branches": 72, "range_cm-1": [0, 251], "kinetic_energy_percent": {"Ca": 48, "As": 48}}, {"branches": 12, "range_cm-1": [284, 352], "kinetic_energy_percent": {"Al": 77, "As": 12, "Ca": 11}}], "zero_point_energy_meV_per_atom": 32.3, "vibrational_free_energy_meV_per_atom": {"50 K": 32, "100 K": 29, "200 K": 11, "298 K": -18, "600 K": -149, "1000 K": -382}, "vibrational_entropy_J_per_K_mol_atoms": {"50 K": 2.8, "100 K": 10.4, "200 K": 23.5, "298 K": 32.5, "600 K": 49.3, "1000 K": 61.9}, "isochoric_heat_capacity_J_per_K_mol_atoms": {"50 K": 6.5, "100 K": 15.4, "200 K": 21.6, "298 K": 23.3, "600 K": 24.5, "1000 K": 24.8}, "isochoric_specific_heat_at_298_K_J_per_g_K": 0.439, "mean_on_site_force_constant_N_per_m": {"Ca": 74, "Al": 128, "As": 107}, "rms_displacement_along_one_axis_at_298_K_Å": {"Ca": 0.103, "Al": 0.091, "As": 0.091}, "rms_displacement_along_one_axis_at_0_K_Å": {"Ca": 0.053, "Al": 0.053, "As": 0.043}, "rms_displacement_by_axis_at_298_K_Å": {"Ca": {"a": 0.104, "b": 0.099, "c": 0.105}, "Al": {"a": 0.093, "b": 0.088, "c": 0.092}, "As": {"a": 0.092, "b": 0.086, "c": 0.095}}}, "structure": {"cell": {"a": 12.234, "b": 4.194, "c": 13.418}, "sites": [["Ca", "4c", 0.0678, 0.25, 0.1061], ["Ca", "4c", 0.2725, 0.25, 0.2876], ["Ca", "4c", 0.3526, 0.25, 1.0001], ["Al", "4c", 0.0597, 0.25, 0.7026], ["As", "4c", 0.0416, 0.25, 0.351], ["As", "4c", 0.1022, 0.25, 0.8847], ["As", "4c", 0.2452, 0.25, 0.6251]], "relaxed_in": "r²SCAN", "starting_structure": "a calculated one from the Materials Project"}, "ground_state": {"method": "r²SCAN", "program": "dft", "energy_above_hull_meV_per_atom": 0, "magnetic_order": "none"}, "notes_on_the_results": {"notes": ["The optical frequencies at Γ are without the shift of the longitudinal modes, which takes none above the highest.", "The zone's boundary is listed only where a wave doubles the cell. The softest mode there has 62% of its kinetic energy on As and 31% on Ca, and moves the atoms mostly along a.", "The remaining notes are on the crystal's structure and ground state.", "Learned potentials relaxed some other structures of this formula and put them higher, and DFT didn't calculate them, so one may still be lower.", "At its size, the gap in r²SCAN is typically 20 to 40% too narrow, by our tests, and can be under half the real one."]}, "run_times": {"this_property": ["r²SCAN single point, 115 runs: from 22 s (28 atoms, 48 k-points) to 2.0 min (56 atoms, 24 k-points) on 16 vCPUs, summing to 2.3 h.", "r²SCAN single point, 42 runs (112 atoms, 12 k-points): 98 s to 5.9 min each on 16 vCPUs, summing to 2.8 h.", "r²SCAN DFPT permittivity and Born charges with their ground state (28 atoms, 40 k-points, 176-point k-mesh for the density and further k-points of its own for the field's response): 9.3 min on 16 vCPUs (AMD EPYC).", "phonopy, phonon spectrum and thermal properties from given force constants (28 atoms): 5 s on 4 vCPUs (AMD EPYC).", "phonopy, phonon density of states from given force constants (28 atoms): 3 s on 4 vCPUs (AMD EPYC).", "phonopy, phonon dispersion from given force constants (28 atoms): 3 s on 4 vCPUs (AMD EPYC).", "Together these used 85 vCPU-hours."]}}